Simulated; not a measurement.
{"formula": "Ba6Sr3Ir", "space_group": "Cmcm", "property": "Mössbauer parameters", "of": {"nucleus": "193Ir"}, "method": {"name": "r²SCAN", "program": "our DFT code", "known_error": "In our tests its isomer shifts missed 7 measured ones by 0.12 mm/s on average, of a range of 2.5, but none was in an alloy."}, "notes": ["The parameters are for atoms at rest. They are calculated with harder PAW data than usual. Velocities are for the γ ray of 73 keV. The splitting has the sign of eQVzz, for the ground level's tabulated quadrupole moment Q of +751 mb (Stone, IAEA, INDC(NDS)-0833, 2021).", "The hyperfine field rests on the calculated magnetic order, leaves out its orbital and dipolar parts, which can be as large, and isn't given as a value. It has hardly been tested at this nucleus, and may be several times off.", "The isomer shift is against Ir metal, from the density at the nucleus by a straight line that is fitted to the measured shifts of 7 sites. So few sites make the known error itself unsure, and five of them are complex ions, which we calculated in salts of our own choice. We have compared this nucleus's splitting with measurement in only one oxide, where they agreed.", "Spin–orbit coupling is left out, which can move the gradients at and beside Ir. In our tests it moved some heavy elements' by next to nothing, and Bi's in Bi₂Se₃ by over half.", "In our repeats, our DFT code's and VASP's largest splittings of this nucleus differed by over a quarter in 8 of 34 crystals.", "Where the asymmetry is near 1, the signs and Vzz's axis say little.", "A range runs over a site's atoms, which the magnetic state makes differ.", "The remaining notes are on the crystal's structure and ground state.", "r²SCAN can give a metal moments that are too large, or that the real one lacks, and can choose the wrong order."], "caution": "Some of these results are doubtful; see the notes after them.", "values": {"sites": {"Ir": {"isomer_shift_mm_per_s": {"from": 3.07, "to": 3.09}, "contact_hyperfine_field_T": null}}}, "structure": {"cell": {"a": 19.242, "b": 18.789, "c": 6.341}, "sites": [["Ba", "4c", 0, 0.0912, 0.25], ["Ba", "4c", 0, 0.7499, 0.25], ["Ba", "8g", 0.156, 0.2513, 0.25], ["Ba", "8g", 0.1695, 0.5788, 0.25], ["Sr", "4c", 0, 0.4091, 0.25], ["Sr", "8g", 0.1692, 0.9205, 0.25], ["Ir", "4c", 0, 0.2497, 0.25]], "relaxed_in": "r²SCAN", "starting_structure": "a calculated one from the Alexandria database"}, "ground_state": {"method": "r²SCAN", "program": "our DFT code", "energy_above_hull_meV_per_atom": 26, "magnetic_order": "ferromagnetic", "kind_of_order_is_decided_in_this_method": false}, "notes_on_the_results": {"notes": ["The run for the nuclei lost most of the crystal's weak moments, so its values aren't those of the magnetic state.", "At Ir the calculation gives a contact hyperfine field of +0.2 T, counted as positive along the crystal's net spin moment.", "The remaining notes are on the crystal's structure and ground state.", "The magnetic order is undecided, since no other order was obtained on this structure.", "A distortion to a lower symmetry shifts atoms by up to 0.05 Å, which is averaged out in the structure that is given."]}, "run_times": {"this_property": ["Our DFT code, r²SCAN single point with electric field gradients, 2 runs (40 atoms, spin-polarised, 800 eV cutoff): 1.8 h (30 k-points) and 2.1 h (48 k-points) on 32 vCPUs (Intel Xeon).", "Our DFT code, r²SCAN single point with electric field gradients, with its SCF unconverged (40 atoms, 30 k-points, spin-polarised, 800 eV cutoff): 24 min on 32 vCPUs (AMD EPYC).", "Our DFT code, r²SCAN single point (40 atoms, 48 k-points, spin-polarised): 2.2 h on 32 vCPUs (Intel Xeon).", "Together these used 211 vCPU-hours."]}}